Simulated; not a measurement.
{"formula": "ScHf2Zn3", "space_group": "P4/mmm", "property": "optical response and colour of a metal", "method": {"name": "r²SCAN", "program": "dft", "known_error": "In our tests on 21 metals, its reflectance near 633 nm missed the measured one by 4 percentage points in the median, but by 19 to 28 in copper, TiN and AuAl₂, and in an earlier test by 38 in VN."}, "notes": ["The spectrum is that of independent particles, without local fields or spin–orbit coupling. The free electrons' damping isn't calculated, but taken as 0.1 eV. The transitions between bands are smeared by 0.1 eV, and their lifetimes, which would smooth peaks and dips, are left out.", "A reflectance is a flat surface's at normal incidence, and the colour is that of its mirror reflection in daylight. They and ε are means over polarisations. The film is free-standing and has that mean ε, and the sunlight is AM1.5G. The sphere is far smaller than the wavelength, and a value for a range is a mean over photon energy.", "The lowest plasmon is taken as the first energy at which ε₁ rises through zero with an ε₂ under 2, or under 5 if that zero is sharp. The strongest peak of energy loss can lie far higher. Over 8 eV ε₁ often grazes zero, so the plasmon can be many eV wide, and another zero could have counted. Its energy hasn't been tested against measurement."], "structure": {"cell": {"a": 3.277, "c": 9.983}, "sites": [["Sc", "1a", 0, 0, 0], ["Hf", "2g", 0, 0, 0.3341], ["Zn", "1d", 0.5, 0.5, 0.5], ["Zn", "2h", 0.5, 0.5, 0.1679]], "relaxed_in": "r²SCAN", "starting_structure": "a calculated one from the Alexandria database"}, "values": {"unscreened_plasma_energy_of_free_electrons_eV": 3.22, "least_unscreened_plasma_energy_over_polarisations_eV": 2.72, "polarisation_of_plasmon_and_onset": "across c", "lowest_plasmon_eV": 14.69, "interband_onset_eV": null, "reflectance_percent": {"450 nm": 53, "550 nm": 55, "633 nm": 54, "650 nm": 54}, "permittivity_at_633_nm": {"ε1": 3.7, "ε2": 23}, "interband_ε2": {"0.5 eV": 17, "0.75 eV": 17, "1 eV": 22, "1.25 eV": 27, "1.5 eV": 28, "2 eV": 23, "3 eV": 13, "5 eV": 7.0}, "colour_CIELAB": {"L*": 79, "a*": -1, "b*": 2, "C*": 2}, "sunlight_absorbed_by_an_opaque_piece_percent": 46, "daylight_through_a_10_nm_film_percent": 20, "width_of_hyperbolic_range_eV": 0.0, "absorption_of_a_small_sphere_in_water_um2_per_um3": {"400 to 700 nm": 14, "700 to 1350 nm": 4.0}, "mean_interband_ε2_from_800_to_2500_nm": 22}, "ground_state": {"method": "r²SCAN", "program": "dft", "energy_above_hull_meV_per_atom": 21, "magnetic_order": "none"}, "notes_on_the_results": {"notes": ["The free electrons' plasma energy is 3.22 eV (3.4 across c and 2.7 along c). The plasmon is given for light polarised across c, where the crystal conducts best. That polarisation's ε₁ first rises through zero at 0.60 eV, but with an ε₂ of 16 that is too damped to count as a plasmon. The lowest zero that is sharp, or has little loss, is the plasmon at 14.69 eV.", "Up to 8 eV, the mean ε₂ of the transitions between bands has local peaks of 28 at 1.6 eV and 8.7 at 7.4 eV. For light polarised across c, the ε₂ of the transitions between bands is already over 1 at 0.3 eV, the lowest energy that is looked at, so no onset is given. A clear window, in which it stays under 1 just above the plasmon, is looked for only where the plasmon lies under 5 eV.", "The absorption of a small sphere of it in water has no strong, clear peak between 0.5 and 5 eV, but rises to 72 μm² per μm³ by 5 eV. The sphere's plasmon needs ε₁ near −3.5 and a small ε₂.", "From 3.02 eV to 3.32 eV, ε₁ is negative for one polarisation and positive for another, and that is the widest of several such stretches. But to count as hyperbolic it has to be larger in size than ε₂ in both, and no such range is 0.05 eV wide. Within that stretch it comes nearest at 3.22 eV, where ε is −1.1 + 12i across c and 0.71 + 13i along c."]}, "run_times": {"this_property": ["r²SCAN single point with independent-particle optics (6 atoms, 588 k-points, 147-point k-mesh for the optics, 99 bands, k·p interpolation between the k-points): 45 s on 4 vCPUs (AMD EPYC)."]}}